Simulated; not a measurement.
{"formula": "C7H15B10CoS2", "space_group": "P-1", "property": "Bader charges", "method": {"name": "r²SCAN+rVV10, with Bader's analysis of the density", "program": "our DFT code", "known_error": "In our tests on over 100 crystals, our DFT code's and VASP's mean charges of an element differed by 0.01 e in the median, and by about 0.3 e at most, in perchlorates, where our DFT code's match a calculation with all the electrons."}, "notes": ["Sites are numbered by element in the order of the structure's list, and are given only where an element's atoms differ by 0.05 e or more.", "A Bader charge is not an oxidation state: in a salt it's usually smaller, and in an alloy it also counts how the atoms share the space.", "Our own script averages the atoms' charges, and gives any maximum of the density on a bond between two like atoms of a non-metal or metalloid to those atoms.", "The remaining notes are on the crystal's structure and ground state.", "Without a U, the gap in r²SCAN+rVV10 of a compound with moments on an open d shell can be several times too narrow.", "r²SCAN+rVV10 can choose the wrong magnetic order, or give one to a crystal that really has none."], "caution": "The crystal's structure or ground state is in some doubt; see the notes after the results.", "values": {"mean_charges_e": {"Co": 0.82, "B": 0.82, "C": -0.47, "H": -0.36, "S": -0.18}, "charges_of_unlike_sites_e": {"B1": 0.68, "B2": 0.88, "B3": 0.62, "B4": 1.04, "B5": 0.61, "B6": 0.9, "B7": 0.89, "B8": 0.63, "B9": 0.91, "B10": 1.06, "C1": -0.12, "C2": -0.12, "C3": -0.12, "C4": -0.13, "C5": -0.13, "C6": -1.35, "C7": -1.36, "H1": -0.61, "H2": -0.6, "H3": -0.6, "H4": 0.13, "H5": -0.59, "H6": 0.13, "H7": -0.61, "H8": -0.6, "H9": 0.13, "H10": 0.13, "H11": -0.6, "H12": 0.13, "H13": -0.61, "H14": -0.59, "H15": -0.59}, "mean_basin_volumes_Å3": {"Co": 12.8, "B": 6.0, "C": 10.5, "H": 9.6, "S": 28.9}}, "structure": {"cell": {"a": 7.034, "b": 10.259, "c": 11.117, "alpha": 62.36, "beta": 82.03, "gamma": 84.54}, "sites": [["Co", "1a", 0, 0, 0], ["Co", "1h", 0.5, 0.5, 0.5], ["B", "2i", -0.0004, 0.2472, 0.3448], ["B", "2i", 0.0557, 0.4365, 0.2547], ["B", "2i", 0.0959, 0.3244, 0.1704], ["B", "2i", 0.1102, 0.3288, 0.424], ["B", "2i", 0.1798, 0.1472, 0.2896], ["B", "2i", 0.19, 0.1519, 0.4455], ["B", "2i", 0.2687, 0.4532, 0.1428], ["B", "2i", 0.3447, 0.2747, 0.1634], ["B", "2i", 0.4034, 0.1682, 0.3334], ["B", "2i", 0.4591, 0.3561, 0.241], ["C", "2i", 0.1569, 0.1202, 0.8198], ["C", "2i", 0.1835, 0.9668, 0.8585], ["C", "2i", 0.2138, 0.145, 0.9255], ["C", "2i", 0.256, 0.8969, 0.9883], ["C", "2i", 0.275, 0.0069, 0.0298], ["C", "2i", 0.2764, 0.4443, 0.2994], ["C", "2i", 0.3523, 0.2821, 0.4078], ["H", "2i", 0.0022, 0.343, 0.0822], ["H", "2i", 0.0523, 0.4609, 0.7671], ["H", "2i", 0.0532, 0.3582, 0.5137], ["H", "2i", 0.0957, 0.2019, 0.7296], ["H", "2i", 0.1608, 0.7903, 0.6161], ["H", "2i", 0.1466, 0.9119, 0.8028], ["H", "2i", 0.147, 0.0355, 0.29], ["H", "2i", 0.177, 0.0536, 0.5574], ["H", "2i", 0.2042, 0.2488, 0.9291], ["H", "2i", 0.2835, 0.7804, 0.0482], ["H", "2i", 0.3034, 0.5661, 0.0448], ["H", "2i", 0.3193, 0.9879, 0.126], ["H", "2i", 0.4298, 0.2578, 0.0716], ["H", "2i", 0.3854, 0.5984, 0.7806], ["H", "2i", 0.4684, 0.9195, 0.6293], ["S", "2i", 0.3447, 0.5949, 0.3211], ["S", "2i", 0.4901, 0.2762, 0.5334]], "relaxed_in": "r²SCAN+rVV10", "starting_structure": "a measured one from the Crystallography Open Database"}, "ground_state": {"method": "r²SCAN+rVV10", "program": "our DFT code", "energy_above_hull_meV_per_atom": 202, "magnetic_order": "ferromagnetic", "kind_of_order_is_decided_in_this_method": false}, "notes_on_the_results": {"notes": ["The remaining notes are on the crystal's structure and ground state.", "Its volume ends 7% smaller than in the measured structure from which it began. The calculation leaves out thermal and zero-point expansion.", "The magnetic order is undecided, since the lowest states are too close to rank with confidence. The spins lie 7.0 Å or more apart and hardly couple, so they would be paramagnetic at all but the lowest temperatures."]}, "run_times": {"this_property": ["Our DFT code, r²SCAN+rVV10 single point with Bader charges (70 atoms, 96 k-points, spin-polarised): 2.6 min on 16 vCPUs (AMD EPYC)."]}}